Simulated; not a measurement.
{"formula": "Nb3BrCl7", "space_group": "Cm", "property": "a calculation that gave no result", "of": {"calculation": "magnetocrystalline anisotropy", "settings": {"functional": "r2SCAN", "self-consistent": false}}, "method": {"name": "magnetocrystalline anisotropy, for the crystal as relaxed in r²SCAN+rVV10", "program": "dft"}, "notes": ["The remaining notes are on the crystal's structure and ground state.", "r²SCAN+rVV10 can choose the wrong magnetic order, or give one to a crystal that really has none."], "caution": "The crystal's structure or ground state is in some doubt; see the notes after the results.", "structure": {"cell": {"a": 11.736, "b": 6.776, "c": 8.5, "beta": 131.79}, "sites": [["Nb", "2a", 0, 0, 0], ["Nb", "4b", 0.2089, 0.2073, 0.0024], ["Br", "2a", -0.0115, 0, 0.6874], ["Cl", "2a", 0.4291, 0, 0.2628], ["Cl", "2a", 0.5364, 0, 0.7922], ["Cl", "2a", 0.9095, 0, 0.2148], ["Cl", "4b", 0.1796, 0.2468, 0.2588], ["Cl", "4b", 0.2872, 0.2478, 0.7893]], "relaxed_in": "r²SCAN+rVV10", "starting_structure": "a calculated one from the Alexandria database"}, "ground_state": {"method": "r²SCAN+rVV10", "program": "dft", "energy_above_hull_meV_per_atom": 6, "magnetic_order": "ferromagnetic", "kind_of_order_is_decided_in_this_method": false}, "notes_on_the_results": {"notes": ["The anisotropy is not settled, since second variation couldn't be solved, and self-consistent runs alone aren't made for an order of so low a symmetry. The finest k-mesh has 64 points, with a smearing of 0.05 eV.", "The remaining notes are on the crystal's structure and ground state.", "The magnetic order is undecided, since the lowest states are too close to rank with confidence.", "The gap depends on the order: in r²SCAN+rVV10 and on the same k-points, another state, with opposed spins and no net moment, has a gap that is 0.12 eV wider.", "In r²SCAN+rVV10, a gap as narrow as this crystal's is often half the real one, or less."]}, "run_times": {"this_calculation": ["r²SCAN single point with force-theorem magnetic anisotropy, stopped by an error (11 atoms, 4×4×4 k-mesh, spin-polarised): 57 s on 16 vCPUs (Intel Xeon).", "r²SCAN single point (11 atoms, 4×4×4 k-mesh, spin-polarised): 42 s on 4 vCPUs (Intel Xeon).", "pymatgen, Ewald sums of magnetic dipoles: 1 s on 4 vCPUs (AMD EPYC).", "Together these used 18 vCPU-minutes."]}}